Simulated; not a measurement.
{"formula": "Ba4BiSbO", "space_group": "I4mm", "property": "second-order optical susceptibility", "method": {"name": "r²SCAN perturbation theory to third order, for the electrons at low frequency with the ions held, on the structure from r²SCAN+rVV10", "program": "The DFT code, with our own scripts for the figures over directions", "known_error": "In our tests on CdTe, ZnGeP₂, GaAs and ZnO, whose gaps in r²SCAN are under 1.5 eV, the largest entries were 1.2, 1.2, 1.35 and 3.2 times those measured with infrared light (ZnO's by Zu et al., arXiv:2304.14532), and a smaller entry was far rougher."}, "notes": ["The response has local fields but no excitons, and keeps r²SCAN's own gap, which is about 1.0 eV on its k-mesh, though a mesh can miss the band edges.", "d is half of χ⁽²⁾, in Voigt's notation with x, y and z along a, b and c. Symmetry, and Kleinman's at low frequency, gives the entries that aren't listed, and all change sign in the inverted crystal.", "A powder's d is Kurtz and Perry's root mean square over orientations, which ignores phase matching. The largest d is a size, without its sign.", "If spin–orbit coupling, which this response leaves out, makes the real gap narrower than r²SCAN's is without it, the electrons' response is probably larger, and if it closes or inverts the gap these values don't hold.", "Where a cation has a lone pair, as Pb, Bi and Sn can, r²SCAN can greatly overstate the polar distortion, as it did in PbTiO₃ and Sn₂P₂S₆.", "The tests that give the known error had no compound of Bi.", "The remaining notes are on the crystal's structure and ground state.", "The ground state's two gaps alone don't show whether spin–orbit coupling has inverted the bands.", "Without spin–orbit coupling, the gap in r²SCAN+rVV10 of a compound of Pb, Bi or Po can be far wider than the real one, as it is in PbTe and Bi₂Te₃.", "With spin–orbit coupling a gap in r²SCAN+rVV10 is usually too narrow, unless the bands are inverted, so it needn't be nearer the real one than the gap without."], "values": {"powder_d_pm_per_V": 21.9, "largest_d_with_pump_and_harmonic_polarised_alike_pm_per_V": 49.1, "light_polarised_for_that_d": "along c", "d_pm_per_V": {"d33": 49.1, "d31": -15.6}, "refractive_indices_for_light_polarised": {"across c": 2.923, "along c": 2.829}, "miller_ratio_pm_per_V": 0.055}, "structure": {"cell": {"a": 5.237, "c": 18.701}, "sites": [["Ba", "2a", 0, 0, 0], ["Ba", "2a", 0, 0, 0.3462], ["Ba", "4b", 0, 0.5, 0.1625], ["Bi", "2a", 0, 0, 0.8028], ["Sb", "2a", 0, 0, 0.5291], ["O", "2a", 0, 0, 0.1426]], "relaxed_in": "r²SCAN+rVV10", "starting_structure": "a calculated one, made by putting other elements into a structure from the Materials Project or the Crystallography Open Database and relaxing it with the learned potential PET-OMat"}, "ground_state": {"method": "r²SCAN+rVV10", "program": "dft", "energy_above_hull_meV_per_atom": 0, "magnetic_order": "none"}, "notes_on_the_results": {"notes": ["Miller's ratio is the powder's d over the cube of the mean linear susceptibility. The run bounds its own numerical error at 0.12 pm/V in an entry of d."]}, "run_times": {"this_property": ["r²SCAN DFPT Raman tensors and χ⁽²⁾ with their ground state (7 atoms, 5×5×5 k-mesh, 10×10×10 k-mesh for the density and further k-points of its own for the field's response): 6.4 min on 16 vCPUs (AMD EPYC)."]}}